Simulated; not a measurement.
{"formula": "RbScSnTe3", "space_group": "P2_1/m", "property": "Bader charges", "method": {"name": "r²SCAN+rVV10, with Bader's analysis of the density", "program": "our DFT code", "known_error": "In our tests on over 100 crystals, our DFT code's and VASP's mean charges of an element differed by 0.01 e in the median, and by about 0.3 e at most, in perchlorates, where our DFT code's match a calculation with all the electrons."}, "notes": ["Sites are numbered by element in the order of the structure's list, and are given only where an element's atoms differ by 0.05 e or more.", "A Bader charge is not an oxidation state: in a salt it's usually smaller, and in an alloy it also counts how the atoms share the space.", "Our own script averages the atoms' charges, and gives any maximum of the density on a bond between two like atoms of a non-metal or metalloid to those atoms.", "The values leave out spin–orbit coupling.", "The remaining notes are on the crystal's structure and ground state.", "Without spin–orbit coupling, a narrow gap in r²SCAN+rVV10 of a compound of Sb, Te, Hg or Tl can be too wide as well as too narrow."], "values": {"mean_charges_e": {"Rb": 0.8, "Sc": 1.71, "Sn": 0.49, "Te": -1.0}, "charges_of_unlike_sites_e": {"Te1": -0.98, "Te2": -1.19, "Te3": -0.82}, "mean_basin_volumes_Å3": {"Rb": 29.8, "Sc": 12.0, "Sn": 26.9, "Te": 46.9}}, "structure": {"cell": {"a": 9.347, "b": 4.293, "c": 11.381, "beta": 109.79}, "sites": [["Rb", "2e", 0.2143, 0.25, 0.2622], ["Sc", "2e", 0.6292, 0.25, 0.1538], ["Sn", "2e", 0.1302, 0.25, 0.5544], ["Te", "2e", 0.1347, 0.25, 0.8038], ["Te", "2e", 0.5957, 0.25, 0.8921], ["Te", "2e", 0.6463, 0.25, 0.4222]], "relaxed_in": "r²SCAN+rVV10", "starting_structure": "a calculated one from the Alexandria database"}, "ground_state": {"method": "r²SCAN+rVV10", "program": "our DFT code", "energy_above_hull_meV_per_atom": 9, "magnetic_order": "none"}, "notes_on_the_results": {"notes": ["The basins leave out 3% of the cell, where the density is under 0.001 electrons per bohr³."]}, "run_times": {"this_property": ["Our DFT code, r²SCAN+rVV10 single point with Bader charges (12 atoms, 96 k-points): 18 s on 16 vCPUs (Intel Xeon)."]}}